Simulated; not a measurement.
{"formula": "KSb2", "space_group": "C2/m", "property": "electronic permittivity and Born charges", "method": {"name": "HSE06 perturbation theory, with the ions held, on the structure from r²SCAN+rVV10", "program": "dft", "known_error": "In our tests of HSE06 on 19 crystals without moments, the electronic permittivity was typically 2% from the measured one, and at worst 35% too low."}, "notes": ["The indices and the reflectance, at normal incidence, hold well below the gap and above the vibrations, and the polarisability is by Clausius and Mossotti's relation. A single permittivity is a mean over directions, and the single index and the reflectance follow from the mean electronic permittivity. The principal indices are listed lowest first, and the birefringence is their spread.", "Tensors have x along a and y in the plane of a and b, and a Born tensor is that of the atom at its site's listed position, with a row for each direction of the field. An element's sites are numbered in the structure's order.", "The structure's stability wasn't tested in HSE06.", "The values leave out spin–orbit coupling."], "caution": "Some of these results are doubtful; see the notes after them.", "structure": {"cell": {"a": 14.058, "b": 4.257, "c": 7.056, "beta": 95}, "sites": [["K", "4i", 0.1325, 0, 0.1277], ["Sb", "4i", 0.1864, 0, 0.6307], ["Sb", "4i", 0.4471, 0, 0.3163]], "relaxed_in": "r²SCAN+rVV10", "starting_structure": "a calculated one from the Materials Project"}, "values": {"electronic_permittivity": 12.5, "refractive_index": 3.54, "principal_refractive_indices": [2.576, 3.559, 4.276], "birefringence": 1.699, "reflectance_below_the_gap": 0.313, "electronic_polarisability_Å3_per_formula_unit": 19.9, "electronic_permittivity_tensor": [[12.7, 0, -0.2], [0, 18.3, 0], [-0.2, 0, 6.64]], "born_charges_e": [{"site": "K", "mean": 1.38, "tensor": [[1.33, 0, 0.04], [0, 1.16, 0], [0, 0, 1.66]]}, {"site": "Sb1", "mean": -0.28, "tensor": [[-0.83, 0, -1.06], [0, 0.71, 0], [-0.45, 0, -0.73]]}, {"site": "Sb2", "mean": -1.1, "tensor": [[-0.49, 0, 1.02], [0, -1.87, 0], [0.45, 0, -0.93]]}]}, "ground_state": {"method": "r²SCAN+rVV10", "program": "dft", "energy_above_hull_meV_per_atom": 0, "magnetic_order": "none"}, "notes_on_the_results": {"notes": ["Those differ slightly, which adds to the error of any difference between the runs, and can by itself fail a check.", "The field's first k-mesh was too coarse, so HSE06's response is from a finer one.", "Where the gap without exact exchange is narrow or closed, as it is here, HSE06's electronic permittivity can be far off.", "The remaining notes are on the crystal's structure and ground state.", "Only estimates put some other structures of this formula higher, so one may still be lower. They rest partly on a stored DFT result in the DFT code's r²SCAN, shifted by a fit to the scale of the DFT code's r²SCAN+rVV10, and partly on a structure that a learned potential relaxed, and DFT didn't.", "In r²SCAN+rVV10, a gap as narrow as this crystal's is often half the real one, or less."]}, "run_times": {"this_property": ["HSE06 single point (6 atoms, 45 k-points): 23 s on 16 vCPUs (Intel Xeon).", "HSE06 DFPT permittivity and Born charges with their ground state (6 atoms, 45 k-points): 21 min on 16 vCPUs (Intel Xeon).", "HSE06 DFPT permittivity and Born charges with their ground state (6 atoms, 162 k-points, 1,280-point k-mesh for the field's response in a reduced basis, 2,800-point k-mesh for the sum of the electric susceptibility, 12-point k-mesh for the exact exchange in that response): 39 min on 32 vCPUs (Intel Xeon).", "r²SCAN DFPT permittivity and Born charges with their ground state (6 atoms, 45 k-points): 53 s on 16 vCPUs (Intel Xeon).", "r²SCAN DFPT permittivity and Born charges with their ground state (6 atoms, 120 k-points, 847-point k-mesh for the density and further k-points of its own for the field's response): 1.8 min on 16 vCPUs (AMD EPYC).", "Together these used 27 vCPU-hours."]}}